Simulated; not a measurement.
{"formula": "K3YSb2Se6", "space_group": "C2/m", "property": "Bader charges", "method": {"name": "r²SCAN+rVV10, with Bader's analysis of the density", "program": "our DFT code", "known_error": "In our tests on over 100 crystals, our DFT code's and VASP's mean charges of an element differed by 0.01 e in the median, and by about 0.3 e at most, in perchlorates, where our DFT code's match a calculation with all the electrons."}, "notes": ["A Bader charge is not an oxidation state: in a salt it's usually smaller, and in an alloy it also counts how the atoms share the space.", "Our own script averages the atoms' charges, and gives any maximum of the density on a bond between two like atoms of a non-metal or metalloid to those atoms.", "The values leave out spin–orbit coupling.", "The remaining notes are on the crystal's structure and ground state.", "The gap in r²SCAN+rVV10 is typically 20 to 30% too narrow, by our tests."], "structure": {"cell": {"a": 7.261, "b": 12.578, "c": 7.935, "beta": 107.77}, "sites": [["K", "2a", 0, 0, 0], ["K", "4g", 0, 0.3316, 0], ["Y", "2d", 0, 0.5, 0.5], ["Sb", "4h", 0, 0.1666, 0.5], ["Se", "4i", 0.2379, 0, 0.7091], ["Se", "8j", 0.2355, 0.334, 0.7085]], "relaxed_in": "r²SCAN+rVV10", "starting_structure": "a calculated one from the Alexandria database"}, "values": {"mean_charges_e": {"K": 0.79, "Y": 1.96, "Sb": 1.09, "Se": -1.09}, "mean_basin_volumes_Å3": {"K": 21.4, "Y": 15.5, "Sb": 22.3, "Se": 36.8}}, "ground_state": {"method": "r²SCAN+rVV10", "program": "our DFT code", "energy_above_hull_meV_per_atom": 15, "magnetic_order": "none"}, "run_times": {"this_property": ["Our DFT code, r²SCAN+rVV10 single point with Bader charges (12 atoms, 108 k-points): 13 s on 16 vCPUs (AMD EPYC)."]}}